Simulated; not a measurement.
{"formula": "Nb2CoIr9", "space_group": "P4/mmm", "property": "Mössbauer parameters", "of": {"nucleus": "193Ir"}, "method": {"name": "r²SCAN", "program": "dft", "known_error": "These runs use the DFT code's usual PAW data, as the ground state did."}, "notes": ["The hyperfine field rests on the calculated magnetic order, leaves out its orbital and dipolar parts, which can be as large, and isn't given as a value. It has hardly been tested at this nucleus, and may be several times off.", "Spin–orbit coupling is left out, which can move the gradients at and beside Ir. In our tests it moved some heavy elements' by next to nothing, and Bi's in Bi₂Se₃ by over half.", "The gradients are those of the magnetic state, whose order, uneven filling of the orbitals or slight distortion can give a site a gradient or an asymmetry that the structure's symmetry forbids.", "The remaining notes are on the crystal's structure and ground state.", "r²SCAN puts the magnetic metals Cr, Fe and Co too low in energy beside many of their compounds, so one that has been made can seem unstable, most of all where that element is among its competing phases.", "r²SCAN can give a metal moments that are too large, or that the real one lacks, and can choose the wrong order."], "caution": "Some of these results are doubtful; see the notes after them.", "values": {"sites": {"Ir1": {"isomer_shift_mm_per_s": 0.27, "quadrupole_splitting_mm_per_s": -1.29, "Vzz_1e21_V_per_m2": -8.38, "asymmetry": 0, "Vzz_axis": "along c", "contact_hyperfine_field_T": null}, "Ir2": {"isomer_shift_mm_per_s": 0.6, "quadrupole_splitting_mm_per_s": -0.28, "Vzz_1e21_V_per_m2": -1.83, "asymmetry": 0.2, "Vzz_axis": "at right angles to c", "contact_hyperfine_field_T": null}, "Ir3": {"isomer_shift_mm_per_s": 0.68, "quadrupole_splitting_mm_per_s": -0.54, "Vzz_1e21_V_per_m2": -3.52, "asymmetry": 0, "Vzz_axis": "along c", "contact_hyperfine_field_T": null}, "Ir4": {"isomer_shift_mm_per_s": 0.46, "quadrupole_splitting_mm_per_s": -0.7, "Vzz_1e21_V_per_m2": -4.25, "asymmetry": 0.68, "Vzz_axis": "at right angles to c", "contact_hyperfine_field_T": null}}, "mean_isomer_shift_mm_per_s": 0.52}, "structure": {"cell": {"a": 3.871, "c": 11.571}, "sites": [["Nb", "2g", 0, 0, 0.3283], ["Co", "1a", 0, 0, 0], ["Ir", "1c", 0.5, 0.5, 0], ["Ir", "2e", 0, 0.5, 0.5], ["Ir", "2h", 0.5, 0.5, 0.3319], ["Ir", "4i", 0, 0.5, 0.1629]], "relaxed_in": "r²SCAN", "starting_structure": "a calculated one from the Alexandria database"}, "ground_state": {"method": "r²SCAN", "program": "dft", "energy_above_hull_meV_per_atom": 35, "magnetic_order": "antiferromagnetic"}, "notes_on_the_results": {"notes": ["The parameters are for atoms at rest. Velocities are for the γ ray of 73 keV. The splitting has the sign of eQVzz, for the ground level's tabulated quadrupole moment Q of +751 mb (Stone, IAEA, INDC(NDS)-0833, 2021). A site's number counts its element's sites in the structure's order.", "At Ir1, a coarser mesh of k-points changes the quadrupole splitting by 0.10 mm/s.", "At Ir1 the calculation gives a contact hyperfine field of size 9.3 T.", "At Ir2 the calculation gives a contact hyperfine field of zero.", "At Ir3 the calculation gives a contact hyperfine field of size 4.0 T.", "At Ir4, a coarser mesh of k-points changes the quadrupole splitting by 0.03 mm/s.", "At Ir4 the calculation gives a contact hyperfine field of size 15.8 T.", "By Löwdin's projections in the DFT code, Ir1's d orbitals hold 7.91 electrons, and dxy + dx²−y² − (dxz + dyz)/2 − dz² is +0.03, with z along the axis of Vzz; Ir3's d orbitals hold 7.89 electrons, and dxy + dx²−y² − (dxz + dyz)/2 − dz² is +0.04, with z along the axis of Vzz; Ir4's d orbitals hold 7.91 electrons, and dxy + dx²−y² − (dxz + dyz)/2 − dz² is +0.05, with z along the axis of Vzz. These counts move charge from anions to cations, so they compare only between sites with like neighbours, and to about 0.03 electron. A positive imbalance makes Vzz more positive, but uneven p orbitals, which aren't counted, often outweigh it.", "The isomer shift is against Ir metal, from the density at the nucleus by a straight line that is fitted to the measured shifts of 7 sites. So few sites make the known error itself unsure, and five of them are complex ions, which we calculated in salts of our own choice."]}, "run_times": {"this_property": ["r²SCAN single point with electric field gradients (24 atoms, 576 k-points, spin-polarised): 4.4 min on 16 vCPUs (Intel Xeon).", "r²SCAN single point with electric field gradients on a coarser k-mesh as a check (24 atoms, 324 k-points, spin-polarised): 6.1 min on 16 vCPUs (Intel Xeon).", "r²SCAN single point (24 atoms, 324 k-points, spin-polarised): 95 s on 16 vCPUs (Intel Xeon).", "Together these used 3.2 vCPU-hours."]}}